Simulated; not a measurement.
{"formula": "Ba3GaSn2O9", "space_group": "P-3m1", "property": "magnetic ground state among collinear orders", "method": {"name": "r²SCAN", "program": "dft", "known_error": "On oxides and halides that come out as metals without a U in our tests, it told rightly whether a magnet has a net moment or is an antiferromagnet in 25 of 44, and gave moments to 32 of 38 that have no magnetic order. Its competing phases and elements may have used any of our builds. Put on one zero, their energies agreed within 0.13 meV per atom in nine of ten, but about one magnetic run in fifty ended in another state."}, "notes": ["The moments are spins alone, and a site's is that within a sphere whose radius is about 0.4 of its atom's shortest bond.", "A label such as O1 counts that element's sites, in the structure's order.", "The values with spin–orbit coupling rest on a further run, with no atom moved and the spins started along c. All the others leave it out.", "r²SCAN can give a metal moments that are too large, or that the real one lacks, and can choose the wrong order."], "caution": "Some of these results are doubtful; see the notes after them.", "values": {"magnetic_order": "ferromagnetic", "kind_of_order_is_decided_in_this_method": false, "net_moment_μB_per_formula_unit": 1.0, "magnetisation_T": 0.057, "site_moments_μB": {"O1": 0.05, "O2": 0.14}, "spin_polarisation_at_fermi_level_percent": -94, "whole_band_gap_of_the_insulating_spin_eV": 2.21, "with_spin_orbit": {"net_spin_moment_μB_per_formula_unit": 1.0}, "without_it_on_the_same_k_points": {"net_spin_moment_μB_per_formula_unit": 1.0}, "list_of_orders": [{"order": "parallel spins", "energy_meV_per_magnetic_atom": 0}, {"order": "no moments", "energy_meV_per_magnetic_atom": 5.7}]}, "structure": {"cell": {"a": 5.784, "c": 7.102}, "sites": [["Ba", "1a", 0, 0, 0], ["Ba", "2d", "1/3", "2/3", 0.3375], ["Ga", "1b", 0, 0, 0.5], ["Sn", "2d", "1/3", "2/3", 0.8294], ["O", "3e", 0.5, 0, 0], ["O", "6i", 0.1639, 0.8361, 0.6633]], "relaxed_in": "r²SCAN", "starting_structure": "a calculated one from the Alexandria database"}, "ground_state": {"method": "r²SCAN", "program": "dft", "energy_above_hull_meV_per_atom": 78}, "notes_on_the_results": {"notes": ["By their coarse meshes of k-points, the list's energies can be several meV off.", "The polarisation is averaged over about 0.1 eV, and is negative since it favours the minority spin.", "The magnetic order is undecided, since a rougher run with opposed spins, which are slight within the atomic spheres, ended near or below parallel spins and wasn't followed up. The values are for the lowest of the other states.", "No state is clearly lower than this one, of those found from seven collinear starts. The list's distances and energies, per magnetic atom, are from rougher runs with fewer k-points, on the structure relaxed from parallel spins. With the two compared states relaxed and with the full k-points, the best other state lies 5.2 meV per magnetic atom higher. One rougher run, whose opposed spins are slight within the atomic spheres, ended 2.6 meV per magnetic atom above parallel spins, and isn't counted among the other states. So parallel spins may lead by less or not at all. The atoms that count as magnetic here are 2/3 of the O.", "The ground state's Fermi level lies about 0.2 eV below a gap of about 1.9 eV, with 1 hole between them for every 15 atoms. It is a half-metal, with its gap in the majority spin. The polarisation's average reaches an edge of that gap, so the polarisation isn't a half-metal's 100% in the other spin, and the crystal may only be near one. The crystal's carriers and moments are those of holes in its anions' p bands. A functional without exact exchange spreads such holes too far, and so can a hybrid on the same symmetric structure. A real crystal would probably trap them, on single anions or in bonds between two, and not be a magnetic metal."]}}